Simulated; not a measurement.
{"formula": "Nb2Fe5GeB2", "space_group": "P4/mbm", "property": "magnetic ground state among collinear orders", "method": {"name": "r²SCAN", "program": "dft", "known_error": "On metals of V to Ni other than oxides and halides in our tests, it told rightly whether a magnet has a net moment or is an antiferromagnet in 82 of 96, made strong magnets' net moments 14% too large on average, and gave moments to 13 of 22 that have no magnetic order. Its competing phases and elements may have used any of our builds. Put on one zero, their energies agreed within 0.13 meV per atom in nine of ten, but about one magnetic run in fifty ended in another state."}, "notes": ["The moments are spins alone, and a site's is that within a sphere whose radius is about 0.4 of its atom's shortest bond.", "A label such as Fe1 counts that element's sites, in the structure's order.", "Moments that are too large can reverse the polarisation's sign, as they do in iron.", "r²SCAN puts the magnetic metals Cr, Fe and Co too low in energy beside many of their compounds, so one that has been made can seem unstable, most of all where that element is among its competing phases.", "In our tests r²SCAN made most magnetic metals' net moments too large, a few by over half. A weak moment can be several times too large, and even a large one may not be real."], "caution": "Some of these results are doubtful; see the notes after them.", "values": {"magnetic_order": "ferrimagnetic", "kind_of_order_is_decided_in_this_method": false, "net_moment_μB_per_formula_unit": 0.61, "magnetisation_T": 0.064, "site_moments_μB": {"Nb": -0.03, "Fe1": 0.86, "Fe2": [1.28, -1.35]}, "spin_polarisation_at_fermi_level_percent": -8, "list_of_orders": [{"order": "the ground state's order (spins opposed in half of the Fe1–Fe2 pairs at 2.49 Å, all of the Fe2–Fe2 pairs at 2.77 Å and none of the Fe1–Fe1 pairs at 2.99 Å)", "energy_meV_per_magnetic_atom": -64}, {"order": "spins opposed in half of the Fe1–Fe2 pairs at 2.49 Å, none of the Fe2–Fe2 pairs at 2.77 Å and none of the Fe1–Fe1 pairs at 2.99 Å", "energy_meV_per_magnetic_atom": -16.6}, {"order": "spins opposed in none of the Fe1–Fe2 pairs at 2.49 Å, all of the Fe2–Fe2 pairs at 2.77 Å and none of the Fe1–Fe1 pairs at 2.99 Å (0.7 to 1.0 μB on Fe)", "energy_meV_per_magnetic_atom": -14.0}, {"order": "spins opposed in all of the Fe1–Fe2 pairs at 2.49 Å, none of the Fe2–Fe2 pairs at 2.77 Å and none of the Fe1–Fe1 pairs at 2.99 Å (0.8 μB on Fe)", "energy_meV_per_magnetic_atom": -13.7}, {"order": "parallel spins (0.5 μB on Fe)", "energy_meV_per_magnetic_atom": 0}]}, "structure": {"cell": {"a": 8.597, "c": 2.991}, "sites": [["Nb", "4g", 0.1762, 0.6762, 0], ["Fe", "2c", 0, 0.5, 0.5], ["Fe", "8j", 0.0666, 0.2181, 0.5], ["Ge", "2a", 0, 0, 0], ["B", "4g", 0.38, 0.88, 0]], "relaxed_in": "r²SCAN", "starting_structure": "a calculated one from the Alexandria database"}, "ground_state": {"method": "r²SCAN", "program": "dft", "energy_above_hull_meV_per_atom": 155}, "notes_on_the_results": {"notes": ["By their coarse meshes of k-points, the list's energies can be several meV off.", "The polarisation is averaged over about 0.1 eV, and is negative since it favours the minority spin.", "The magnetic order is undecided, since the lowest states are too close to rank with confidence. One of them has opposed spins and no net moment, and the values are for another. Spins are opposed in half of the Fe1–Fe2 pairs at 2.49 Å and in all of the Fe2–Fe2 pairs at 2.62 Å.", "This is the lowest state found from 91 collinear starts. The list's distances and energies, per Fe, are from rougher runs with fewer k-points, on one structure close to the final one. With the two compared states relaxed and with the full k-points, this state lies 34 meV per Fe below parallel spins. The list leaves out further states, from −4.6 up.", "In its magnetic order, a distortion strains the crystal by up to 0.3%, which is averaged out in the structure that is given."]}}